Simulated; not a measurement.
{"formula": "Na3Ba(O2)4", "space_group": "I4/mmm", "property": "magnetocrystalline anisotropy and orbital moments", "method": {"name": "r²SCAN with spin–orbit coupling, by second variation with a local stand-in for r²SCAN's exchange–correlation kernel in the spins' response", "program": "dft", "known_error": "On 20 ferromagnetic metals in our tests, given their measured structures and orders, it had the measured easy direction for 15 and the anisotropy constant within a factor of two for 10, but another order can reverse its sign."}, "notes": ["These values belong to the calculated collinear order, which may well not be the real one, and another order would have others.", "The finest k-mesh has 1,728 points, with 100 empty bands and a smearing of 0.1 eV.", "The remaining notes are on the crystal's structure and ground state.", "r²SCAN can give a metal moments that are too large, or that the real one lacks, and can choose the wrong order."], "caution": "The crystal's structure or ground state is in some doubt; see the notes after the results.", "structure": {"cell": {"a": 6.369, "c": 8.315}, "sites": [["Na", "2a", 0, 0, 0], ["Na", "4d", 0, 0.5, 0.25], ["Ba", "2b", 0, 0, 0.5], ["O", "16m", 0.2388, 0.2388, 0.1683]], "relaxed_in": "r²SCAN", "starting_structure": "a calculated one from the Alexandria database"}, "values": {"anisotropy_constant_MJ_per_m3": null}, "ground_state": {"method": "r²SCAN", "program": "dft", "energy_above_hull_meV_per_atom": 49, "magnetic_order": "ferromagnetic"}, "notes_on_the_results": {"notes": ["None of the figures below is given as a value, since it is an oxide or a halide that comes out as a metal, which is often false and then spoils the anisotropy.", "Spin–orbit coupling is added to the collinear state by second variation. In r²SCAN the spin moments within atomic spheres are O 0.27 μB. The net spin moment gives μ₀M = 0.21 T.", "The easy axis comes out as c. Spins at right angles to it, along a, cost 0.0047 meV per magnetic atom more, so K = 0.0355 MJ/m³, to within about 0.0068 from the k-points and their smearing.", "Orbital moments within atomic spheres, in second variation, with the spins along c and then along a, and positive where parallel to the atom's spin: O 0.006 and 0.001 μB.", "The remaining notes are on the crystal's structure and ground state.", "The crystal's O₂ or O₃ groups have unpaired electrons, which r²SCAN spreads into a band. The superoxides of K, Rb and Cs are really insulators (Kováčik et al., 2012, arXiv:1206.1423), and this crystal may well be one too."]}, "run_times": {"this_property": ["r²SCAN single point with force-theorem magnetic anisotropy (12 atoms, 6×6×6 k-mesh, spin-polarised): 29 s on 4 vCPUs (AMD EPYC).", "r²SCAN single point with force-theorem magnetic anisotropy (12 atoms, 6×6×6 k-mesh, 12×12×12 k-mesh for the non-self-consistent bands, spin-polarised): 28 s on 16 vCPUs (AMD EPYC).", "pymatgen, Ewald sums of magnetic dipoles: 1 s on 4 vCPUs (AMD EPYC).", "Together these used 9.5 vCPU-minutes."]}}